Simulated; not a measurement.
{"formula": "Cs2AgHCl6", "space_group": "P4_2/mnm", "property": "effective masses", "method": {"name": "r²SCAN+rVV10 without spin–orbit coupling or phonons, as the bare bands' conductivity masses, averaged over each edge's carriers at 300 K", "program": "The DFT code and BoltzTraP2 26.3.1", "known_error": "We have no test on the edges of a gap that may lie between d levels, whose masses depend strongly on the functional."}, "notes": ["A carrier's mass is the harmonic mean over directions.", "The distance to the next band is the least at one k-point, among the states within 0.1 eV of the edge.", "Values are capped at 50 mₑ. A heavier mass is only rough, and the interpolation's noise can make it far too light.", "The remaining notes are on the crystal's structure and ground state.", "The gap of a halide in r²SCAN+rVV10 is typically 25 to 35% too narrow, by our tests."], "caution": "Some of these results are doubtful; see the notes after them.", "values": {"electron_mass_mₑ": 1.7, "electron_masses_by_direction_mₑ": {"in the ab plane": 2.3, "along c": 1.1}, "electron_density_of_states_mass_mₑ": 1.9, "effective_density_of_conduction_states_at_300_K_per_cm3": 6.5e+19, "conduction_bottom_at": "Γ", "distance_to_the_next_conduction_band_eV": 0.0, "hole_mass_mₑ": 2.2, "hole_masses_by_direction_mₑ": {"in the ab plane": 1.4, "along c": "over 50"}, "hole_density_of_states_mass_mₑ": 4.6, "effective_density_of_valence_states_at_300_K_per_cm3": 2.5e+20, "valence_top_at": "Γ", "distance_to_the_next_valence_band_eV": 0.0}, "structure": {"cell": {"a": 7.221, "c": 10.633}, "sites": [["Cs", "4d", 0, 0.5, 0.25], ["Ag", "2a", 0, 0, 0], ["H", "2b", 0, 0, 0.5], ["Cl", "4e", 0, 0, 0.2174], ["Cl", "4f", 0.2243, 0.2243, 0], ["Cl", "4g", 0.3449, 0.6551, 0]], "relaxed_in": "r²SCAN+rVV10", "starting_structure": "a calculated one from the Alexandria database"}, "ground_state": {"method": "r²SCAN+rVV10", "program": "dft", "energy_above_hull_meV_per_atom": 32, "magnetic_order": "none"}, "notes_on_the_results": {"notes": ["Holes, whose edge lies at Γ: 1.45 mₑ in the ab plane and 250 along c, with a harmonic mean of 2.17. Their density-of-states mass, with all bands and valleys, is 4.57 mₑ. At the edge's own wavevector, the next band lies 0.01 eV lower. Among the states within 0.1 eV of the edge, that vertical distance falls to zero.", "The gap of these bands, 1.13 eV, is well under HSE06's with spin–orbit coupling, 1.93, so their edges may be other states than the real ones, or have other shapes.", "The remaining notes are on the crystal's structure and ground state.", "The crystal's relaxation began in space group P2_1/c with 20 atoms in the primitive cell, and ended within 0.03 Å of the higher symmetry of space group P4_2/mnm."]}, "run_times": {"this_property": ["r²SCAN+rVV10 single point with band energies, 5 runs (20 atoms, 24 k-points): from 16 s (bands at 254 k-points) to 66 s (bands at 320 k-points) on 16 vCPUs, summing to 3.3 min.", "BoltzTraP2, band interpolation and Boltzmann transport (20 atoms, 10 bands, 480 irreducible k-points): 6 s on 4 vCPUs (AMD EPYC).", "Together these used 53 vCPU-minutes."]}}